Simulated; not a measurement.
{"formula": "Ca8NiPd2", "space_group": "Cm", "property": "Bader charges", "method": {"name": "r²SCAN, with Bader's analysis of the density", "program": "our DFT code", "known_error": "In our tests on over 100 crystals, our DFT code's and VASP's mean charges of an element differed by 0.01 e in the median, and by about 0.3 e at most, in perchlorates, where our DFT code's match a calculation with all the electrons."}, "notes": ["Sites are numbered by element in the order of the structure's list, and are given only where an element's atoms differ by 0.05 e or more.", "A Bader charge is not an oxidation state: in a salt it's usually smaller, and in an alloy it also counts how the atoms share the space.", "Our own script averages the atoms' charges, and gives any maximum of the density on a bond between two like atoms of a non-metal or metalloid to those atoms.", "Electrons between the atoms, as in an electride, count as an atom's unless the density has a maximum there."], "values": {"mean_charges_e": {"Ca": 1.06, "Ni": -2.73, "Pd": -2.87}, "charges_of_unlike_sites_e": {"Ca1": 1.17, "Ca2": 1.18, "Ca3": 1.14, "Ca4": 0.88, "Ca5": 1.04}, "mean_basin_volumes_Å3": {"Ca": 21.4, "Ni": 52.6, "Pd": 56.8}}, "structure": {"cell": {"a": 8.686, "b": 12.927, "c": 6.378, "beta": 109.39}, "sites": [["Ca", "2a", 0, 0, 0], ["Ca", "2a", 0.2905, 0, 0.6208], ["Ca", "4b", 0.1373, 0.2946, 0.7959], ["Ca", "4b", 0.3509, 0.369, 0.3899], ["Ca", "4b", 0.4366, 0.133, 0.1869], ["Ni", "2a", 0.6386, 0, 0.0123], ["Pd", "4b", 0.1534, 0.1848, 0.3199]], "relaxed_in": "r²SCAN", "starting_structure": "a calculated one from the Alexandria database"}, "ground_state": {"method": "r²SCAN", "program": "our DFT code", "energy_above_hull_meV_per_atom": 99, "magnetic_order": "none"}, "run_times": {"this_property": ["Our DFT code, r²SCAN single point with Bader charges (11 atoms, 270 k-points): 49 s on 16 vCPUs (Intel Xeon)."]}}